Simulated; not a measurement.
{"formula": "Rb3AsO4", "space_group": "Pnma", "property": "lattice thermal conductivity", "of": {"temperature_K": 300}, "method": {"name": "the phonons' Boltzmann equation with three-phonon, four-phonon and isotope scattering, and wave-like tunnelling between branches, on forces from r²SCAN", "program": "The DFT code, phono3py 4.13 and FourPhonon 1.3, with our own scripts for the force constants", "known_error": "In our tests near 300 K, some in PBEsol, crystals that were too anharmonic for this method or had imaginary modes came out at 0.3 to 4 times the measured value."}, "notes": ["The crystal is taken as perfectly ordered, and any mixing of its elements on one kind of site, as in a solid solution, would usually lower the conductivity, and greatly if their masses differ widely.", "An element's sites are numbered in the order in which the structure lists them.", "Wavevectors q are in the reciprocal axes of the conventional cell.", "The remaining notes are on the crystal's structure and ground state.", "The gap in r²SCAN is typically 20 to 30% too narrow, by our tests."], "caution": "Some of these results are doubtful; see the notes after them.", "values": {"conductivity_W_per_m_K": null}, "structure": {"cell": {"a": 11.938, "b": 8.595, "c": 6.365}, "sites": [["Rb", "4c", 0.0701, 0.25, 0.138], ["Rb", "8d", 0.1446, 0.007, 0.696], ["As", "4c", 0.3859, 0.25, 0.7805], ["O", "4c", 0.266, 0.25, 0.925], ["O", "4c", 0.4962, 0.25, 0.9506], ["O", "8d", 0.1092, 0.5874, 0.1294]], "relaxed_in": "r²SCAN", "starting_structure": "a calculated one from the Materials Cloud three-dimensional crystals database, as copied in the data set Massive Atomic Diversity"}, "ground_state": {"method": "r²SCAN", "program": "dft", "energy_above_hull_meV_per_atom": 0, "magnetic_order": "none"}, "notes_on_the_results": {"notes": ["The conductivity isn't settled, since at 300 K the calculated widths of its phonons are on average 11.3% of their frequencies, and we trust this perturbation theory only up to 8%. Without four-phonon scattering, whose calculated rates are unsure once they are so high, the mean width would be 5.0%. The fitted force constants give no imaginary phonon.", "The solution itself came to 0.63 W/(m K), as a mean over directions. That and the figures below may be far off, and count as no values. In our tests, crystals that were too anharmonic mostly came out at 0.4 to 0.9 times their measured conductivities, but CuI at 4 times. The force constants were fitted to the forces in 46 randomly displaced supercells, with Born charges found by perturbation theory with r²SCAN.", "By direction, the solution came to 0.67 W/(m K) along a, 0.57 along b and 0.63 along c.", "The heat capacity is 1.69 MJ/(m³ K). In displacements as large as classical thermal motion's, the cubic forces are 20% of the harmonic ones. The strongest bonds set that figure, which says little of a loosely held atom. Over all the modes, most of which carry little heat, the phonons' widths are on average 11.3% of their frequencies, and would be 5.0% without four-phonon scattering. Four-phonon collisions make 25% of the scattering of those that carry the heat.", "Half of the heat is carried by phonons below 31 cm⁻¹, and nine tenths below 127, in a spectrum that reaches 832 and whose widest gap runs from 414 to 776. Half is carried by free paths of over 9.1 nm, in modes that hold 0.47% of the heat capacity. Half is carried by phonons that are faster than 1.9 km/s, and half by those that live longer than 3.9 ps. These medians follow whichever modes still carry the heat, so more scattering can raise them.", "By frequency, in steps of 50 cm⁻¹ from zero, the shares of the heat are 74, 14, 3, 1, 0, 0 and 3%, with 4% above 350. By branch, counted from the lowest at each wavevector, the first 6 carry 27, 19, 21, 2, 3 and 1%, and the other 90 together 28%.", "These are the 8 modes with the largest shares of the heat on this mesh of 175 wavevectors, each with its number of equivalent wavevectors, its frequency, speed and lifetime, and their joint share: branch 3 at q = (1/5, 0, 1/7), ×4, 35 cm⁻¹, 3.6 km/s, 5.8 ps, 5.1%; branch 1 at q = (1/5, 0, 0), ×2, 11 cm⁻¹, 2.0 km/s, 42 ps, 4.8%; branch 1 at q = (0, 0, 1/7), ×2, 15 cm⁻¹, 1.9 km/s, 28 ps, 4.8%; branch 3 at q = (1/5, 0, 0), ×2, 20 cm⁻¹, 3.5 km/s, 12 ps, 4.5%; branch 3 at q = (0, 0, 1/7), ×2, 27 cm⁻¹, 3.5 km/s, 6.5 ps, 3.5%; branch 3 at q = (1/5, 1/5, 0), ×4, 35 cm⁻¹, 3.5 km/s, 3.3 ps, 2.8%; branch 3 at q = (0, 1/5, 0), ×2, 28 cm⁻¹, 3.5 km/s, 4.5 ps, 2.5%; branch 1 at q = (1/5, 1/5, 1/7), ×8, 23 cm⁻¹, 1.9 km/s, 5.1 ps, 2.3%. The modes nearest Γ also stand for the longer waves that the mesh misses, so their shares, and those of the lowest frequencies, depend on the mesh. The four-phonon rates are sampled at random, so the lifetime and share of a mode that is scattered mostly that way can be far off.", "It would be 25% higher without four-phonon scattering, the same with one isotope of each element, and the same by relaxation times. Tunnelling between modes gives 46% of it, or 0.29 W/(m K), which is left out of the shares of the heat above. Our own correction for the longest sound waves, which phono3py's mesh samples poorly, gives 10% of the conductivity. In grains of 100 nm, whose walls scatter every phonon, it is 0.58 W/(m K), or 92% as much. That includes 0.29 W/(m K) of tunnelling, which was calculated again with the walls' scattering added to the modes' widths. Of the heat in those grains, tunnelling aside, half is carried below 34 cm⁻¹ and nine tenths below 152, and the lowest three branches carry 62%. With tunnelling, the conductivity within such a grain is 0.61 W/(m K) along a, 0.55 along b and 0.58 along c. Tunnelling isn't calculated again for the mean values without four-phonon scattering and with one isotope of each element, but is held at 0.29 W/(m K).", "By the fitted force constants, the lowest optical mode at Γ is 40 cm⁻¹, with 85% of its kinetic energy on Rb (51% on Rb2 and 34% on Rb1) and 15% on O (11% on O3); and the lowest mode of the waves that double the cell, at q = (1/2, 0, 0), is 28 cm⁻¹, moving the atoms mostly along c, with 66% of its kinetic energy on Rb (43% on Rb2 and 24% on Rb1), 18% on As and 16% on O. Under 40 cm⁻¹ the fit can be off by tens of cm⁻¹, and can hide a weak instability. A mode can be low because its atoms are heavy, so these shares needn't show which atom is held most loosely.", "At 300 K its phonons are strongly damped. Heat then also shifts their frequencies, which is left out, and can change the value by a third or more.", "A separate calculation of its harmonic spectrum, by frozen waves, found no imaginary mode at its own wavevectors.", "The remaining notes are on the crystal's structure and ground state.", "Only estimates put some other structures of this formula higher, so one may still be lower. They rest partly on a stored DFT result in the DFT code's r²SCAN+rVV10, shifted by a fit to the scale of the DFT code's r²SCAN, and partly on a structure that a learned potential relaxed, and DFT didn't."]}, "run_times": {"this_property": ["Drawing of randomly displaced supercells: 2 s on 4 vCPUs (AMD EPYC).", "r²SCAN single point, 50 runs: from 10 s (96 atoms, 2 k-points) to 45 s (160 atoms, 4 k-points) on 16 vCPUs (AMD EPYC), summing to 18 min.", "r²SCAN DFPT permittivity and Born charges with their ground state (32 atoms, 18 k-points, further k-points of its own for the field's response): 29 s on 16 vCPUs (AMD EPYC).", "phono3py and FourPhonon, phonon Boltzmann transport with three-phonon scattering and randomly sampled four-phonon processes, after a fit of force constants to given forces (32 atoms, 175 three-phonon q-points): 8.9 min on 16 vCPUs (AMD EPYC).", "Together these used 7.3 vCPU-hours."]}}